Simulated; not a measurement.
{"formula": "Au2InSb", "space_group": "R-3m", "property": "Mössbauer parameters", "of": {"nucleus": "197Au"}, "method": {"name": "r²SCAN", "program": "dft", "known_error": "Those of linear gold(I) were 11 to 38% too small, and those of square-planar gold(III) up to 1.9 mm/s off, most of all where the measured one is near zero."}, "notes": ["Spin–orbit coupling is left out, which can move the gradients at and beside Au, In and Sb. In our tests it moved some heavy elements' by next to nothing, and Bi's in Bi₂Se₃ by over half.", "The line was fitted to shifts from −1.47 to +2.45 mm/s, so one outside that range may be further off."], "values": {"sites": {"Au": {"isomer_shift_mm_per_s": null, "quadrupole_splitting_mm_per_s": 0.38, "Vzz_1e21_V_per_m2": 3.62, "asymmetry": 0, "Vzz_axis": "along c"}}}, "structure": {"cell": {"a": 4.107, "c": 18.857}, "sites": [["Au", "6c", 0, 0, 0.2502], ["In", "3a", 0, 0, 0], ["Sb", "3b", 0, 0, 0.5]], "relaxed_in": "r²SCAN", "starting_structure": "a calculated one from the Alexandria database"}, "ground_state": {"method": "r²SCAN", "program": "dft", "energy_above_hull_meV_per_atom": 66, "magnetic_order": "none"}, "notes_on_the_results": {"notes": ["The parameters are for atoms at rest. Velocities are for the γ ray of 77.3 keV. The splitting has the sign of eQVzz, for the ground level's tabulated quadrupole moment Q of +547 mb (Stone, IAEA, INDC(NDS)-0833, 2021).", "At Au the isomer shift comes out as +4.62 mm/s.", "By Löwdin's projections in the DFT code, Au's d orbitals hold 9.63 electrons, and dxy + dx²−y² − (dxz + dyz)/2 − dz² is −0.02, with z along the axis of Vzz. These counts move charge from anions to cations, so they compare only between sites with like neighbours, and to about 0.03 electron. A positive imbalance makes Vzz more positive, but uneven p orbitals, which aren't counted, often outweigh it.", "The isomer shift is against a source in Pt, from the density at the nucleus by a straight line that is fitted to the measured shifts of 12 sites. It misses those by nearly a fifth of their range, so the shift isn't given as a value.", "The remaining notes are on the crystal's structure and ground state.", "The crystal lies 66 meV per atom above another structure of this formula, one built by analogy with a form of Pt₂InSb, in space group P-6m2."]}, "run_times": {"this_property": ["r²SCAN single point with electric field gradients (4 atoms, 10,976 k-points): 70 s on 4 vCPUs (Intel Xeon).", "r²SCAN single point with electric field gradients on a coarser k-mesh as a check (4 atoms, 5,324 k-points): 46 s on 4 vCPUs (Intel Xeon).", "r²SCAN single point (4 atoms, 2,560 k-points): 50 s on 4 vCPUs (Intel Xeon).", "Together these used 11 vCPU-minutes."]}}